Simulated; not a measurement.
{"formula": "BaMg2F8", "space_group": "C2/m", "property": "refractive index and optical absorption", "method": {"name": "r²SCAN by independent particles, moved to HSE06's gap, without excitons, local fields, phonons or spin–orbit coupling", "program": "dft", "known_error": "In our tests on 54 crystals with direct gaps over 1.2 eV, it missed the refractive index measured below the gap by 3% on average, while Abbe numbers were about a quarter too high, and absorption near the edge was often only half the measured."}, "notes": ["The onsets share the error of HSE06's gap. In our tests on 150 semiconductors to which it gave 1 to 4 eV, HSE06 missed the measured gap by 0.3 eV on average, and was up to about 1 eV too narrow in ionic ones.", "Coordinates of k are in the reciprocal axes of the conventional cell.", "The remaining notes are on the crystal's structure and ground state.", "The gap of a halide in r²SCAN is typically 25 to 35% too narrow, by our tests."], "structure": {"cell": {"a": 6.175, "b": 11.079, "c": 3.921, "beta": 91.35}, "sites": [["Ba", "2a", 0, 0, 0], ["Mg", "4h", 0, 0.2711, 0.5], ["F", "4g", 0, 0.2539, 0], ["F", "4i", 0.4434, 0, 0.1557], ["F", "8j", 0.2215, 0.1318, 0.5126]], "relaxed_in": "r²SCAN", "starting_structure": "a calculated one from the Alexandria database"}, "values": {"refractive_index_at_long_wavelengths": 1.51, "electronic_permittivity": 2.28, "refractive_index_at_589_nm": 1.53, "refractive_index_at_589_nm_by_polarisation": {"at 36° from a": 1.44, "along b": 1.49, "at 35° from c": 1.65}, "birefringence_at_long_wavelengths": 0.179, "birefringence_at_589_nm": 0.204, "abbe_number": 36, "onset_of_direct_absorption_at_1_per_μm_eV": 4.11, "onset_above_band_gap_eV": 0.16, "onset_of_direct_absorption_at_10_per_μm_eV": 4.72, "direct_absorption_at_589_nm_per_μm": 0, "efficiency_of_an_ideal_solar_cell_0.5_μm_thick_by_direct_absorption_percent": 0.0}, "ground_state": {"method": "r²SCAN", "program": "dft", "energy_above_hull_meV_per_atom": 68, "magnetic_order": "none"}, "notes_on_the_results": {"notes": ["Every transition is moved up by 1.92 eV, which makes the least direct gap 4.11 eV, as in HSE06. The band gap in HSE06 is 3.95 eV, and without phonons nothing is absorbed between the two.", "The transition across r²SCAN's least direct gap, at the zone-boundary point k = (0.5, 0.5, −0.5), is weak: its Kane energy 2|p|²/m is 0.05 eV, as a mean over polarisations. No transition at that point up to 3.0 eV higher has a mean Kane energy of 1 eV.", "The polarisations' onsets lie close together: their spread, from where one reaches 1 per μm to where all do, is 0.05 eV.", "Up to 11 eV, the mean ε₂, smoothed by 0.1 eV, has peaks of 1.1 at 5.2 eV and 0.37 at 6.7 eV."]}, "run_times": {"this_property": ["HSE06 single point with band energies (11 atoms, 60 k-points, bands at 7 k-points): 17 s on 16 vCPUs (AMD EPYC).", "r²SCAN single point with independent-particle optics, 2 runs (11 atoms, 120 k-points): 12 s (1 k-point for the optics, 21 empty bands) and 5.8 min (36 empty bands, k·p interpolation between the k-points) on 4 vCPUs (AMD EPYC).", "Together these used 29 vCPU-minutes."]}}